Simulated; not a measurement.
{"formula": "WB", "space_group": "I4_1/amd", "property": "the elastic constants, and the bulk, shear and Young's moduli", "method": {"name": "small strains, starting from the crystal as relaxed in r²SCAN", "program": "our DFT code", "run_in": "r²SCAN", "as_run": ["Our DFT code strained the relaxed crystal, in r²SCAN."], "in_general": "The cell is strained slightly along each independent direction, its atoms are relaxed, and the elastic constants are read from the stresses, in the ground state's own method and magnetic order. The moduli are Hill's means for a dense polycrystal at 0 K. They say how a perfect crystal gives at first, and nothing of when it yields or breaks. Our DFT code, VASP or ABINIT gives the forces and stresses, and our own scripts fit the constants to them. Outside our DFT code they also relax the atoms, and they correct VASP's stress for its cutoff."}, "notes": ["Our DFT code strained the relaxed crystal, in r²SCAN."], "values": {"bulk_modulus_in_GPa": 362, "shear_modulus_in_GPa": 221, "Young's_modulus_in_GPa": 550}, "structure": {"origin_choice": 2, "cell": {"a": 3.129, "c": 16.891}, "sites": [["W", "8e", 0, 0.25, 0.0719], ["B", "8e", 0, 0.25, 0.2188]], "relaxed_in": "r²SCAN", "starting_structure": "a measured one from the Crystallography Open Database"}, "notes_on_the_results": {"notes": ["Elastic constants in GPa (atoms relaxed under strains of about 2%, x along a and y in the plane of a and b): C₁₁ = 598, C₁₂ = 242, C₁₃ = 241, C₃₃ = 618, C₄₄ = 243, C₆₆ = 269.", "A polycrystal, by Hill's mean: bulk modulus 362 GPa, shear modulus 221 GPa, Young's modulus 550 GPa, Poisson's ratio 0.25."]}, "run_times": {"this_calculation": ["Our DFT code, r²SCAN relaxation in a fixed cell for the elastic constants, 2 runs (8 atoms, 22×22×22 k-mesh): 31 s (4 steps) and 1.9 min (5 steps) on one H100 GPU.", "Our DFT code, r²SCAN relaxation in a fixed cell for the elastic constants, 2 runs (8 atoms, 22×22×22 k-mesh, 4 steps): 58 s to 2.0 min each on 16 vCPUs (AMD EPYC).", "Together these used 47 vCPU-minutes and 2.4 min of an H100."]}}